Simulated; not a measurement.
{"formula": "TlMnCl3", "space_group": "Pm-3m", "property": "the elastic constants, and the bulk, shear and Young's moduli", "method": {"name": "small strains, starting from the crystal as relaxed in LDA", "program": "our DFT code", "run_in": "LDA", "as_run": ["Our DFT code strained the relaxed crystal, in LDA."], "in_general": "The cell is strained slightly along each independent direction, its atoms are relaxed, and the elastic constants are read from the stresses, in the ground state's own method and magnetic order. The moduli are Hill's means for a dense polycrystal at 0 K. They say how a perfect crystal gives at first, and nothing of when it yields or breaks. Our DFT code, VASP or ABINIT gives the forces and stresses, and our own scripts fit the constants to them. Outside our DFT code they also relax the atoms, and they correct VASP's stress for its cutoff."}, "notes": ["Our DFT code strained the relaxed crystal, in LDA."], "values": {"bulk_modulus_in_GPa": 48, "shear_modulus_in_GPa": 22, "Young's_modulus_in_GPa": 56}, "structure": {"cell": {"a": 4.816}, "sites": [["Tl", "1a", 0, 0, 0], ["Mn", "1b", 0.5, 0.5, 0.5], ["Cl", "3c", 0, 0.5, 0.5]], "relaxed_in": "LDA", "starting_structure": "a calculated one from the Materials Project"}, "notes_on_the_results": {"notes": ["Elastic constants in GPa (atoms relaxed under strains of about 1%): C₁₁ = 81.6, C₁₂ = 31.1, C₄₄ = 19.5.", "A polycrystal, by Hill's mean: bulk modulus 48.0 GPa, shear modulus 21.7 GPa, Young's modulus 56.5 GPa, Poisson's ratio 0.30."]}, "run_times": {"this_calculation": ["Our DFT code, LDA relaxation in a fixed cell for the elastic constants, 2 runs (10 atoms, 5×5×5 k-mesh, spin-polarised, 1 step): 5 to 6 s each on 16 vCPUs.", "Our DFT code, LDA relaxation in a fixed cell for the elastic constants (10 atoms, 5×5×5 k-mesh, spin-polarised, 1 step): 5 s on 4 vCPUs (AMD EPYC).", "Together these used 3.3 vCPU-minutes."]}}